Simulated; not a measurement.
{"formula": "BiCmBr6", "space_group": "C2", "property": "refractive index and optical absorption", "method": {"name": "r²SCAN+rVV10 by independent particles, moved to HSE06's gap, without excitons, local fields, phonons or spin–orbit coupling", "program": "dft", "known_error": "We have no test on magnets, and in our tests on 54 other crystals with direct gaps over 1.2 eV, it missed the refractive index measured below the gap by 3% on average."}, "notes": ["Spin–orbit coupling, which is left out, narrows the band gap by an estimated 0.69 eV, and may move the onsets by as much.", "The onsets share the error of HSE06's gap. We have no test on such magnets, and in our tests on four magnetic dioxides of actinides HSE06 missed the measured gap by 0.3 eV on average.", "Coordinates of k are in the reciprocal axes of the conventional cell.", "The remaining notes are on the crystal's structure and ground state.", "Nearly all the compounds of Cm from which the hull is built are copies of like elements' compounds, so a missing competing phase is likelier than usual.", "Without spin–orbit coupling, the gap in r²SCAN+rVV10 of a compound of Pb, Bi or Po can be far wider than the real one, as it is in PbTe and Bi₂Te₃.", "With spin–orbit coupling a gap in r²SCAN+rVV10 is usually too narrow, so it needn't be nearer the real one than the gap without.", "r²SCAN+rVV10 can choose the wrong magnetic order, or give one to a crystal that really has none."], "caution": "The crystal's structure or ground state is in some doubt; see the notes after the results.", "structure": {"cell": {"a": 7.211, "b": 12.462, "c": 6.784, "beta": 110.62}, "sites": [["Bi", "2a", 0, 0, 0], ["Cm", "2a", 0, 0.3327, 0], ["Br", "4c", 0.2389, 0.1667, 0.2593], ["Br", "4c", 0.2451, 0.3369, 0.747], ["Br", "4c", 0.2457, 0.9953, 0.7471]], "relaxed_in": "r²SCAN+rVV10", "starting_structure": "a guess, made by putting other elements into another crystal's structure, with its cell estimated from like compounds, by learned potentials and a fit to DFT's volumes"}, "values": {"refractive_index_at_long_wavelengths": 2.04, "electronic_permittivity": 4.15, "refractive_index_at_589_nm": 2.11, "refractive_index_at_589_nm_by_polarisation": {"perpendicular to the ab plane": 2.08, "along a": 2.13, "along b": 2.13}, "birefringence_at_long_wavelengths": 0.044, "birefringence_at_589_nm": 0.05, "abbe_number": 20, "onset_of_direct_absorption_at_1_per_μm_eV": 4.52, "onset_above_band_gap_eV": 0.24, "onset_of_direct_absorption_at_10_per_μm_eV": 4.9, "direct_absorption_at_589_nm_per_μm": 0, "efficiency_of_an_ideal_solar_cell_0.5_μm_thick_by_direct_absorption_percent": 0.0}, "ground_state": {"method": "r²SCAN+rVV10", "program": "dft", "energy_above_hull_meV_per_atom": 26, "magnetic_order": "ferromagnetic", "kind_of_order_is_decided_in_this_method": false}, "notes_on_the_results": {"notes": ["Every transition is moved up by 0.94 eV, which makes the least direct gap 4.41 eV, as in HSE06. The band gap in HSE06 is 4.27 eV, and without a phonon or the flip of a spin nothing is absorbed between the two.", "The transition across r²SCAN+rVV10's least direct gap, at a point near k = (0.21, 0.02, 0.27), is forbidden or nearly so: its Kane energy 2|p|²/m is under 0.01 eV. The first transition at that point whose mean Kane energy is 1 eV or more lies 0.44 eV higher.", "The polarisations' onsets lie close together: their spread, from where one reaches 1 per μm to where all do, is 0.07 eV.", "Up to 11 eV, the mean ε₂, smoothed by 0.1 eV, has peaks of 7.8 at 5.3 eV, 8.3 at 6.2 eV, 3.4 at 8.3 eV and 3.9 at 10.3 eV.", "In a magnet one shift for all transitions is crude, and those within an ion's own shell, which colour many such crystals, are missing. Local fields would lower the index and the absorption most for light polarised perpendicular to its layers. In our tests on four layered semiconductors, that index less the one within the layers was 0.2 to 0.6 too high, so a large birefringence may be half the real one, and a small one many times too small or of the wrong sign. If p, d or f levels of Bi and Cm form a band edge, spin–orbit coupling mixes them, which can brighten a weak or forbidden transition, though not one that parity forbids. r²SCAN+rVV10 misplaces the f levels of Cm, so the transitions from or to them are unreliable.", "The remaining notes are on the crystal's structure and ground state.", "The magnetic order is undecided, since the lowest states are too close to rank with confidence.", "The gap depends on the order: in r²SCAN+rVV10 and on the same k-points, another state, with opposed spins and no net moment, has a gap that is 0.06 eV wider."]}, "run_times": {"this_property": ["HSE06 single point with band energies (8 atoms, 3×3×3 k-mesh, bands at 8 k-points, spin-polarised): 3.9 min on 16 vCPUs (Intel Xeon).", "r²SCAN+rVV10 single point with independent-particle optics, 2 runs (8 atoms, 150 k-points, spin-polarised): 84 s (1 k-point for the optics, 32 empty bands) and 4.2 min (61 empty bands, k·p interpolation between the k-points) on 16 vCPUs (Intel Xeon).", "Together these used 2.5 vCPU-hours."]}}